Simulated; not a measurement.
{"subject": "A step of wet etching: the Zr–O bond of Zr(OH)₃–OZr(OH)₃, attacked in water by HF, with no further water molecules", "context": "The cluster is a free molecule that stands for one site of ZrO₂, with no lattice to hold it. A metal starts with at most four neighbours here, fewer than it has in many solids, and so may react far more easily than its film. Its levels include its uptake of water, which is taken to be fast, so they aren't like for like with a nonmetal's. It can take up only the case's own few waters, which it shares with any second metal, so it may still have too few. The etchant is met in dilute HF. Clusters and etchants are crossed systematically, so this needn't be a workable etch, and one step's rate isn't a film's etch rate.", "cluster_smiles": "[OH][Zr]([OH])([OH])[O:2][Zr:1]([OH])([OH])[OH]", "etchant_smiles": "[FH:3]", "numbered_atoms": "1 is the centre, 2 leaves it, and 3 or an atom like it attacks. Protons on N, O, S and halogens are free to move, so the names are of the starting forms.", "total_charge": 0, "method": {"search": "A learned potential (OrbMol-v2), with a correction for the solvent that we fitted to DFT, searched at random for the complexes, intermediates and saddles, with protons passing directly or by way of the other molecules. It kept only paths on which the named etchant breaks the named bond, though a water may bind the centre too, and which leave the cluster's other bonds whole. So an attack by another of the molecules, on another bond or on a capping group may be faster. It also left out structures with a further bridge to a metal, which can be much lower. Most of that search ran on a quicker network that we taught to copy the potential, which then refined the lowest. A second search tried more of the waters on each metal, and other ways of sharing them and their protons, at the minima and saddles of the likelier paths, and a third did so again at those that then seemed to decide the barrier. DFT converged those that seemed clearly lower, and ωB97M-V chose among them. B3LYP-D4 binds each of a metal's ligands about 10 kJ/mol more weakly than ωB97M-V. That, and its liking for H₃O⁺, were then allowed for in choosing those forms, the paths and the side wells. All structures are closed shells, so no path by way of radicals, or of the solid's own electrons and holes, was searched.", "structures_and_vibrations": "B3LYP-D4 in PySCF, in a C-PCM continuum of water with SMD's radii (but at least 2 Å for metals), then converged the lowest candidates, followed each saddle downhill to both its ends by relaxations in short steps, and gave the vibrations, by differences of its forces. Its basis is def2-SVP on H to F, and def2-TZVP on heavier atoms without the main groups' f functions, with diffuse functions on N, chalcogens and halogens. Every structure, vibration and energy here is from DFT or beyond. ", "energies": "Final energies are single points by PySCF, in the def2-TZVPD basis with density fitting, in SMD's continuum of water at 25 °C, with SMD18's radii for Br and I and at least 2 Å for each metal. Elements past Kr have def2's scalar-relativistic core potentials, and there is no other relativity, no spin–orbit coupling and no counterpoise correction. The second continuum is C-PCM, with 1.2 times the van der Waals radii (1.32 Å for H, and at least 2.4 Å for metals) and no surface tensions. The values in a vacuum are on the same structures. There most ions with two or more negative charges don't bind their last electrons, which only the basis holds in. CCSD(T) is a composite estimate of its basis limit in a vacuum, with ωB97M-V's solvation energy added: Hartree–Fock in quadruple zeta, MP2's correlation extrapolated from triple and quadruple zeta (both by PySCF), and Psi4's DLPNO-CCSD(T) less its local MP2 in triple zeta, with its normal cut-offs, but for a tight one on pairs and looser ones on triples. The bases are jun-cc-pV(n+d)Z for H, B to F and Al to Cl, cc-pwCVnZ for the d block, and aug-cc-pwCVnZ less its highest diffuse shell for the heavier p block, with core potentials from Cu on. The d block's outer cores and the heavier p block's d shells are correlated, and other cores are frozen. On 14 small reactions of ours, the local approximation was 0.014 eV (0.6% of their mean size) from canonical CCSD(T) on average, and at most 0.04 eV (3%), and bound every complex a little too weakly. ωB97M-V was repeated in def2-QZVPPD, as a check of the basis. Psi4 repeated ωB97M-V as a second code, with PCMSolver's IEF-PCM on the same spheres, in the median of five tilings. It began from PySCF's orbitals in a small basis, and took from PySCF SMD's surface tensions and any core potentials' integrals.", "charges_and_bond_orders": "Charges, Wiberg's bond orders (both in intrinsic atomic orbitals) and frontier levels are ωB97M-V's in SMD. Atoms are numbered by their lines in that point's own structure, and angles are in degrees.", "free_energies": "A free energy adds to each method's energy the zero-point and thermal terms of a rigid rotor and harmonic oscillator, with Grimme's free-rotor entropy for soft modes, at 1 mol/L. Each state is the lowest arrangement that was found for it, with no symmetry number or entropy of conformers, so values are for one bond. Changes of conformer and of hydrogen bonds, the moves of protons away from an intermediate's centre or within the reactants' and products' complexes, and a metal's uptake of water are all taken to be fast.", "barriers_and_rates": "The barrier is the largest rise in free energy along the path, from the separate reactants, their complex, or any intermediate that is reached before that rise's top. B3LYP-D4, with estimated thermal terms, judges which minima off the path are so reached. But where such a minimum seemed deep enough to raise the barrier, and its way in lay within about 30 kJ/mol of that top, ωB97M-V at 25 °C settles it for all methods. Every method's barrier is along the path that is lowest by ωB97M-V, which needn't be its own lowest. Rates are Eyring's, with no tunnelling or recrossing. The continuum is that of pure water at 25 °C at every temperature, which is a rough stand-in for a hot or concentrated bath, and its own entropy is counted in the energy. Bringing molecules together costs a gas's entropy here, so a barrier from the separate reactants probably grows too fast with temperature, by roughly 15 kJ/mol in 100 K, and these rates give no reliable activation energy."}, "known_errors": "These calculations missed their check against measurements, in every method. On 31 measured rates of molecules in water, ωB97M-V's barriers are 13 kJ/mol (17%) off on average, which is over a hundredfold in rate. It orders 49 of 53 clearly different pairs of molecules' rates rightly, but its differences are about as far off as the measured ones are large. Against 19 etch rates of Si, Ge and their compounds, each taken as one site's barrier, it's 27 kJ/mol (30%) off, and orders only 16 of 21 clear pairs rightly, so it doesn't predict selectivities. Its 22 activation energies are 30 kJ/mol (51%) too low on average. No molecule tested an oxidation, fluoride's attack on Si, or any bond of Si or Ge but Si–O, and nothing tested HfO₂, ZrO₂, a low-k film or any III–V compound but AlN. For metals, ωB97M-V's barriers are 15 kJ/mol (29%) too low on average for eight exchanges on dissolved Al and Ga. Against nine etch rates of metals' oxides they are 44 (54%) too low, and order only 8 of 14 clear pairs rightly. In our own tests, three new searches in place of the one, with an earlier and less thorough way of following them up, moved 102 barriers by 4 kJ/mol (6%) on average, 13 of them by over 10, and by at most 26. Converging and vibrating the structures again in a triple-zeta basis on every atom moved 21 smaller cases' barriers by 1.2 kJ/mol (1.4%) on average, and by at most 4. The forces leave out the grid's response. Adding it, on a finer grid, moved 34 structures' free energies by 0.3 kJ/mol on average (0.4% of a typical barrier), and by at most 3.", "separate_reactants": {"about": "The zero of every level is the cluster alone at 1 mol/L, and the etchant together with its waters at 1 mol/L, each in the continuum. Its metal has taken up no more water there, so the other levels include any that it then binds.", "cluster": {"centre": "Zr6", "centre's_charge": 1.84, "centre's_neighbours": [{"atoms": "Zr6–O5", "group": "O(Zr), which leaves", "length_ang": 1.965, "bond_order": 0.93, "charge": -0.84, "hydrogen_bonds_accepted": 0}, {"atoms": "Zr6–O7", "group": "OH", "length_ang": 2.01, "bond_order": 0.8, "charge": -0.86, "hydrogen_bonds_accepted": 1, "angle_from_the_leaving_atom": 103}, {"atoms": "Zr6–O8", "group": "OH", "length_ang": 1.994, "bond_order": 0.86, "charge": -0.87, "hydrogen_bonds_accepted": 0, "angle_from_the_leaving_atom": 111}, {"atoms": "Zr6–O9", "group": "OH", "length_ang": 1.986, "bond_order": 0.89, "charge": -0.86, "hydrogen_bonds_accepted": 0, "angle_from_the_leaving_atom": 114}], "highest_filled_eV": -10.892, "lowest_empty_eV": 0.507}, "etchant_with_its_waters": {"molecules": "HF", "highest_filled_eV": -14.328}}, "mechanism": "binding first: the metal takes a new group, beside its waters or in place of one, and the bond breaks afterwards", "lowest_path_found": [{"point": "the reactants' complex", "molecules": "Zr₂H₆O₇ + HF", "free_energy_at_25_C_kJ_per_mol": {"ωB97M-V": -14.1, "PBE0-D3(BJ)": -20.5, "r²SCAN-D4": -21.9, "LC-ωPBE-D3(BJ)": -17.2, "ωB97M-V in C-PCM": -13.8}, "energy_without_thermal_terms_by_ωB97M-V_kJ_per_mol": -48.1, "centre": "Zr6", "centre's_charge": 1.86, "centre's_neighbours": [{"atoms": "Zr6–O5", "group": "O(Zr), which leaves", "length_ang": 1.941, "bond_order": 1.0, "charge": -0.82, "hydrogen_bonds_accepted": 0}, {"atoms": "Zr6–O7", "group": "OH", "length_ang": 1.986, "bond_order": 0.89, "charge": -0.86, "hydrogen_bonds_accepted": 0, "angle_from_the_leaving_atom": 108}, {"atoms": "Zr6–O8", "group": "OH", "length_ang": 2.06, "bond_order": 0.66, "charge": -0.8, "hydrogen_bonds_accepted": 1, "angle_from_the_leaving_atom": 106}, {"atoms": "Zr6–O9", "group": "OH", "length_ang": 1.977, "bond_order": 0.9, "charge": -0.85, "hydrogen_bonds_accepted": 0, "angle_from_the_leaving_atom": 112}]}, {"point": "saddle 1", "what": "Between the two ends of its descents, Zr6–F10 forms and H17 moves from F10 to O4.", "unstable_mode_per_cm": "74i", "that_mode_mostly_changes": ["Zr6–F10"], "free_energy_at_25_C_kJ_per_mol": {"ωB97M-V": -10.9, "PBE0-D3(BJ)": -13.7, "r²SCAN-D4": -17.7, "LC-ωPBE-D3(BJ)": -12.4, "ωB97M-V in C-PCM": -13.5}, "energy_without_thermal_terms_by_ωB97M-V_kJ_per_mol": -43.9, "centre": "Zr6", "centre's_charge": 1.81, "centre's_neighbours": [{"atoms": "Zr6–O5", "group": "O(Zr), which leaves", "length_ang": 1.983, "bond_order": 0.84, "charge": -0.83, "hydrogen_bonds_accepted": 0}, {"atoms": "Zr6–O7", "group": "OH", "length_ang": 1.985, "bond_order": 0.91, "charge": -0.85, "hydrogen_bonds_accepted": 0, "angle_from_the_leaving_atom": 109}, {"atoms": "Zr6–O8", "group": "OH", "length_ang": 1.997, "bond_order": 0.84, "charge": -0.88, "hydrogen_bonds_accepted": 0, "angle_from_the_leaving_atom": 109}, {"atoms": "Zr6–O9", "group": "OH", "length_ang": 1.99, "bond_order": 0.87, "charge": -0.87, "hydrogen_bonds_accepted": 0, "angle_from_the_leaving_atom": 111}, {"atoms": "Zr6–F10", "group": "FH", "length_ang": 3.141, "bond_order": 0.05, "charge": -0.57, "hydrogen_bonds_accepted": 0, "angle_from_the_leaving_atom": 82}], "other_changing_bonds": [{"atoms": "O4–H17", "length_ang": 1.391, "bond_order": 0.27}, {"atoms": "F10–H17", "length_ang": 1.021, "bond_order": 0.54}]}, {"point": "intermediate 1", "what": "an intermediate with the bond whole, and a new group other than water on the metal", "molecules": "Zr₂H₇O₇F", "free_energy_at_25_C_kJ_per_mol": {"ωB97M-V": -75.8, "PBE0-D3(BJ)": -70.8, "r²SCAN-D4": -78.7, "LC-ωPBE-D3(BJ)": -76.3, "ωB97M-V in C-PCM": -83.8}, "energy_without_thermal_terms_by_ωB97M-V_kJ_per_mol": -124.3, "centre": "Zr6", "centre's_charge": 1.82, "centre's_neighbours": [{"atoms": "Zr6–O5", "group": "O(Zr), which leaves", "length_ang": 1.987, "bond_order": 0.85, "charge": -0.84, "hydrogen_bonds_accepted": 0}, {"atoms": "Zr6–O7", "group": "OH₂", "length_ang": 2.318, "bond_order": 0.3, "charge": -0.73, "hydrogen_bonds_accepted": 0, "angle_from_the_leaving_atom": 87}, {"atoms": "Zr6–O8", "group": "OH", "length_ang": 1.999, "bond_order": 0.84, "charge": -0.88, "hydrogen_bonds_accepted": 0, "angle_from_the_leaving_atom": 113}, {"atoms": "Zr6–O9", "group": "OH", "length_ang": 2.008, "bond_order": 0.82, "charge": -0.88, "hydrogen_bonds_accepted": 0, "angle_from_the_leaving_atom": 122}, {"atoms": "Zr6–F10", "group": "F", "length_ang": 1.997, "bond_order": 0.67, "charge": -0.59, "hydrogen_bonds_accepted": 0, "angle_from_the_leaving_atom": 97}]}, {"point": "saddle 2", "what": "Between the two ends of its descents, H17 moves from O7 to O5.", "unstable_mode_per_cm": "1230i", "that_mode_mostly_changes": ["O7–H17", "O5–H17"], "free_energy_at_25_C_kJ_per_mol": {"ωB97M-V": -11.2, "PBE0-D3(BJ)": -13.0, "r²SCAN-D4": -23.6, "LC-ωPBE-D3(BJ)": -15.8, "ωB97M-V in C-PCM": -20.0}, "energy_without_thermal_terms_by_ωB97M-V_kJ_per_mol": -49.4, "centre": "Zr6", "centre's_charge": 1.86, "centre's_neighbours": [{"atoms": "Zr6–O5", "group": "OH(Zr), which leaves", "length_ang": 2.17, "bond_order": 0.47, "charge": -0.85, "hydrogen_bonds_accepted": 0}, {"atoms": "Zr6–O7", "group": "OH", "length_ang": 2.214, "bond_order": 0.43, "charge": -0.85, "hydrogen_bonds_accepted": 1, "angle_from_the_leaving_atom": 64}, {"atoms": "Zr6–O8", "group": "OH", "length_ang": 1.97, "bond_order": 0.94, "charge": -0.85, "hydrogen_bonds_accepted": 0, "angle_from_the_leaving_atom": 89}, {"atoms": "Zr6–O9", "group": "OH", "length_ang": 1.974, "bond_order": 0.92, "charge": -0.85, "hydrogen_bonds_accepted": 0, "angle_from_the_leaving_atom": 108}, {"atoms": "Zr6–F10", "group": "F", "length_ang": 1.986, "bond_order": 0.68, "charge": -0.58, "hydrogen_bonds_accepted": 0, "angle_from_the_leaving_atom": 139}], "other_changing_bonds": [{"atoms": "O5–H17", "length_ang": 1.179, "bond_order": 0.43}, {"atoms": "O7–H17", "length_ang": 1.255, "bond_order": 0.37}]}, {"point": "intermediate 2", "what": "an intermediate with the bond whole, and a new group other than water on the metal", "molecules": "Zr₂H₇O₇F", "free_energy_at_25_C_kJ_per_mol": {"ωB97M-V": -57.8, "PBE0-D3(BJ)": -49.9, "r²SCAN-D4": -57.1, "LC-ωPBE-D3(BJ)": -59.3, "ωB97M-V in C-PCM": -54.0}, "energy_without_thermal_terms_by_ωB97M-V_kJ_per_mol": -98.9, "centre": "Zr6", "centre's_charge": 1.82, "centre's_neighbours": [{"atoms": "Zr6–O5", "group": "OH(Zr), which leaves", "length_ang": 2.266, "bond_order": 0.35, "charge": -0.81, "hydrogen_bonds_accepted": 0}, {"atoms": "Zr6–O7", "group": "OH", "length_ang": 2.011, "bond_order": 0.82, "charge": -0.89, "hydrogen_bonds_accepted": 0, "angle_from_the_leaving_atom": 87}, {"atoms": "Zr6–O8", "group": "OH", "length_ang": 1.991, "bond_order": 0.86, "charge": -0.88, "hydrogen_bonds_accepted": 0, "angle_from_the_leaving_atom": 85}, {"atoms": "Zr6–O9", "group": "OH", "length_ang": 2.008, "bond_order": 0.83, "charge": -0.89, "hydrogen_bonds_accepted": 0, "angle_from_the_leaving_atom": 87}, {"atoms": "Zr6–F10", "group": "F", "length_ang": 2.005, "bond_order": 0.66, "charge": -0.59, "hydrogen_bonds_accepted": 0, "angle_from_the_leaving_atom": 178}]}, {"point": "saddle 3", "what": "Between the two ends of its descents, Zr6–O5 breaks.", "unstable_mode_per_cm": "65i", "that_mode_mostly_changes": ["O5–Zr6"], "free_energy_at_25_C_kJ_per_mol": {"ωB97M-V": -20.6, "PBE0-D3(BJ)": -20.4, "r²SCAN-D4": -25.2, "LC-ωPBE-D3(BJ)": -23.1, "ωB97M-V in C-PCM": -10.0}, "energy_without_thermal_terms_by_ωB97M-V_kJ_per_mol": -64.2, "centre": "Zr6", "centre's_charge": 1.86, "centre's_neighbours": [{"atoms": "Zr6–O5", "group": "OH(Zr), which leaves", "length_ang": 3.453, "bond_order": 0.03, "charge": -0.84, "hydrogen_bonds_accepted": 0}, {"atoms": "Zr6–O7", "group": "OH", "length_ang": 1.961, "bond_order": 0.94, "charge": -0.86, "hydrogen_bonds_accepted": 0, "angle_from_the_leaving_atom": 75}, {"atoms": "Zr6–O8", "group": "OH", "length_ang": 1.986, "bond_order": 0.9, "charge": -0.85, "hydrogen_bonds_accepted": 0, "angle_from_the_leaving_atom": 174}, {"atoms": "Zr6–O9", "group": "OH", "length_ang": 1.965, "bond_order": 0.93, "charge": -0.86, "hydrogen_bonds_accepted": 0, "angle_from_the_leaving_atom": 76}, {"atoms": "Zr6–F10", "group": "F", "length_ang": 1.984, "bond_order": 0.67, "charge": -0.59, "hydrogen_bonds_accepted": 0, "angle_from_the_leaving_atom": 67}]}, {"point": "the products' complex", "molecules": "ZrH₄O₄ + ZrH₃O₃F", "free_energy_at_25_C_kJ_per_mol": {"ωB97M-V": -20.8, "PBE0-D3(BJ)": -24.7, "r²SCAN-D4": -27.6, "LC-ωPBE-D3(BJ)": -24.1, "ωB97M-V in C-PCM": -5.6}, "energy_without_thermal_terms_by_ωB97M-V_kJ_per_mol": -68.8, "centre": "Zr6", "centre's_charge": 1.9, "centre's_neighbours": [{"atoms": "Zr6–O5", "group": "OH(Zr), which leaves", "length_ang": 4.02, "bond_order": 0, "charge": -0.84, "hydrogen_bonds_accepted": 1}, {"atoms": "Zr6–O7", "group": "OH", "length_ang": 2.011, "bond_order": 0.78, "charge": -0.86, "hydrogen_bonds_accepted": 1}, {"atoms": "Zr6–O8", "group": "OH", "length_ang": 1.962, "bond_order": 0.94, "charge": -0.87, "hydrogen_bonds_accepted": 0}, {"atoms": "Zr6–O9", "group": "OH", "length_ang": 1.958, "bond_order": 0.96, "charge": -0.86, "hydrogen_bonds_accepted": 0}, {"atoms": "Zr6–F10", "group": "F", "length_ang": 1.973, "bond_order": 0.73, "charge": -0.56, "hydrogen_bonds_accepted": 0}]}], "barrier": {"at_25_C_kJ_per_mol": {"ωB97M-V": 64.6, "PBE0-D3(BJ)": 57.8, "r²SCAN-D4": 55.1, "LC-ωPBE-D3(BJ)": 60.5, "ωB97M-V in C-PCM": 78.2}, "range_over_the_methods_kJ_per_mol": 23.1, "that_range_as_percent_of_ωB97M-V's_barrier": 36, "by_ωB97M-V_it_runs": "from intermediate 1 to saddle 2", "its_parts_by_ωB97M-V_kJ_per_mol": {"energy_in_a_vacuum": 50.8, "the_continuum": 24.1, "zero_point_energy": -12.1, "thermal_enthalpy": -2.3, "minus_T_times_entropy": 4.1}, "the_same_rise_by_the_structures'_B3LYP-D4_kJ_per_mol": 64.1, "the_same_rise_in_repeats_kJ_per_mol": {"ωB97M-V/def2-QZVPPD": 65.7, "ωB97M-V by Psi4": 64.7}}, "rates": [{"celsius": 25, "barrier_by_ωB97M-V_kJ_per_mol": 64.6, "log10_of_the_rate_per_second_with_1_mol_per_L_of_etchant": {"ωB97M-V": 1.5, "PBE0-D3(BJ)": 2.7, "r²SCAN-D4": 3.1, "LC-ωPBE-D3(BJ)": 2.2, "ωB97M-V in C-PCM": -0.9}}, {"celsius": 80, "barrier_by_ωB97M-V_kJ_per_mol": 65.4, "log10_of_the_rate_per_second_with_1_mol_per_L_of_etchant": {"ωB97M-V": 3.2, "PBE0-D3(BJ)": 4.2, "r²SCAN-D4": 4.6, "LC-ωPBE-D3(BJ)": 3.8, "ωB97M-V in C-PCM": 1.2}}], "net_reaction": {"about": "That bond's reaction with the neutral reagent, between separate molecules in the continuum with no explicit water, each at 1 mol/L but for water, which is pure. Against eight measured equilibria, ωB97M-V's net reactions are 28 kJ/mol (109%) too favourable for the four in which HF replaces a borate's OH, and 6 (47%) off on average for the rest. Against the NBS tables (Wagman et al., J. Phys. Chem. Ref. Data 11, Suppl. 2, 1982), ωB97M-V in SMD hydrates a lone HF 14 kJ/mol (43%) too weakly, and a water 4 kJ/mol (16%) too strongly, which by itself makes the side with HF too high.", "smiles": "F + [OH][Zr]([OH])([OH])[O][Zr]([OH])([OH])[OH] >> [OH][Zr]([OH])([OH])[F] + [OH][Zr]([OH])([OH])[OH]", "free_energy_at_25_C_kJ_per_mol": {"ωB97M-V": -51.7, "PBE0-D3(BJ)": -47.3, "r²SCAN-D4": -50.2, "LC-ωPBE-D3(BJ)": -54.2, "CCSD(T)": -39.8, "ωB97M-V in C-PCM": -50.4}, "energy_without_thermal_terms_by_ωB97M-V_kJ_per_mol": -27.8}, "starts_in_the_search": 9797, "series": ["M(OH)₃–OM(OH)₃, in which what changes is the element M", "Zr(OH)₃–OZr(OH)₃ with each etchant"], "structures_ang": {"the separate cluster": ["O -2.193 0.197 0.410", "Zr -0.830 1.626 0.613", "O -0.705 2.315 2.484", "O -1.152 3.175 -0.607", "O 0.803 0.642 0.095", "Zr 1.154 -1.198 -0.498", "O -0.678 -2.026 -0.481", "O 2.355 -2.143 0.782", "O 2.017 -1.304 -2.283", "H -1.859 -0.671 0.086", "H -0.730 1.782 3.292", "H -1.416 3.128 -1.537", "H -1.011 -2.685 -1.108", "H 2.250 -2.194 1.743", "H 1.997 -0.644 -2.992"], "the reactants' complex": ["O -1.047 -1.538 1.836", "Zr 0.511 -1.934 0.702", "O 2.073 -2.571 1.771", "O 0.112 -3.347 -0.649", "O 1.020 -0.268 -0.246", "Zr 0.441 1.403 -1.046", "O 1.949 2.692 -0.961", "O -1.144 2.070 0.089", "O -0.150 1.176 -2.918", "F -2.273 0.911 1.840", "H -1.531 -0.687 1.891", "H 2.237 -2.389 2.707", "H -0.768 -3.631 -0.939", "H 2.139 3.389 -1.607", "H -1.567 2.924 -0.096", "H -0.213 0.369 -3.450", "H -1.787 1.430 1.075"], "saddle 1": ["O -0.678 -1.769 -2.587", "Zr 0.641 -1.241 -1.213", "O 2.497 -1.629 -1.814", "O 0.241 -2.176 0.565", "O 0.513 0.638 -0.731", "Zr -0.285 1.898 0.577", "O -0.377 3.699 -0.251", "O -2.152 1.309 0.972", "O 0.899 2.107 2.163", "F -0.524 -0.707 2.316", "H -1.394 -1.259 -2.994", "H 2.756 -2.242 -2.518", "H 0.050 -3.119 0.679", "H -0.763 3.922 -1.111", "H -2.276 0.511 1.510", "H 1.062 1.428 2.834", "H -0.210 -1.368 1.604"], "intermediate 1": ["O 2.077 -0.608 -0.196", "Zr 1.069 -0.507 1.557", "O 1.885 0.774 2.824", "O 0.934 -2.344 2.326", "O -0.713 0.030 0.969", "Zr -1.656 0.702 -0.645", "O 0.074 -0.217 -1.885", "O -0.962 2.469 -1.271", "O -2.766 -0.514 -1.796", "F -3.263 1.413 0.303", "H 2.944 -0.212 -0.372", "H 1.573 1.634 3.139", "H 1.305 -2.632 3.173", "H 0.913 -0.367 -1.355", "H -0.847 2.748 -2.191", "H -2.459 -1.322 -2.231", "H -0.108 -1.049 -2.348"], "saddle 2": ["O 1.429 -2.841 -0.718", "Zr 1.251 -1.206 0.377", "O 0.065 -1.497 1.955", "O 3.023 -0.518 0.933", "O 0.337 0.197 -0.707", "Zr -1.412 1.445 -0.403", "O -0.942 0.905 -2.498", "O -1.635 0.659 1.390", "O -0.797 3.308 -0.198", "F -3.326 1.497 -0.930", "H 2.214 -3.371 -0.918", "H -0.263 -2.338 2.307", "H 3.415 -0.489 1.818", "H -1.539 0.306 -2.971", "H -1.171 -0.134 1.738", "H -0.571 3.761 0.629", "H -0.079 0.314 -1.804"], "intermediate 2": ["O 0.358 3.253 -0.988", "Zr 0.199 1.726 0.228", "O 1.626 1.627 1.582", "O -1.523 1.668 1.211", "O 0.218 -0.027 -0.852", "Zr -0.335 -2.099 -0.119", "O 1.540 -2.218 0.598", "O -1.787 -1.165 0.872", "O -0.509 -2.616 -2.051", "F -0.848 -3.903 0.589", "H 1.081 3.859 -1.206", "H 2.584 1.651 1.435", "H -2.310 2.199 1.016", "H 2.000 -1.449 0.966", "H -1.863 -0.206 1.049", "H -1.167 -2.248 -2.658", "H 0.737 -0.053 -1.672"], "saddle 3": ["O -0.243 -3.302 1.916", "Zr -0.275 -1.588 0.945", "O -0.721 -0.047 2.138", "O -1.624 -1.589 -0.535", "O 1.459 -1.218 0.072", "Zr 0.507 1.793 -1.326", "O 0.246 2.041 0.602", "O 0.133 3.506 -2.258", "O -0.738 0.493 -2.116", "F 2.397 1.325 -1.703", "H 0.453 -3.963 2.042", "H -0.653 -0.030 3.104", "H -2.093 -2.358 -0.893", "H -0.107 1.383 1.246", "H 0.249 4.390 -1.878", "H -1.110 -0.292 -1.645", "H 2.122 -0.546 0.290"], "the products' complex": ["O 0.936 0.869 -1.767", "Zr -0.934 1.026 -1.055", "O -2.151 1.938 -2.314", "O -1.574 -0.789 -0.665", "O -0.745 1.996 0.694", "Zr 1.377 -1.300 1.585", "O -0.168 -2.463 1.036", "O 2.315 -0.772 -0.055", "O 0.560 0.291 2.382", "F 2.633 -2.173 2.831", "H 1.241 1.076 -2.662", "H -2.959 1.610 -2.735", "H -1.141 -1.454 -0.078", "H -0.064 -3.354 0.667", "H 1.911 -0.184 -0.742", "H 0.070 0.970 1.853", "H -1.306 2.713 1.025"]}, "run_times": ["search by a learned potential (OrbMol-v2) plus a model of solvation, 4 runs (15 to 17 atoms): 187 to 1,462 s each on 16 vCPUs (AMD EPYC, Intel Xeon).", "convergence of saddles, with the descents to their ends, by B3LYP-D4 in C-PCM water, in PySCF, 3 runs (17 atoms): 720 to 1,068 s each on 8 vCPUs (AMD EPYC, Intel Xeon).", "relaxation of the lowest candidates by B3LYP-D4 in C-PCM water, in PySCF, 6 runs (15 to 17 atoms): 233 to 602 s each on 8 vCPUs (AMD EPYC, Intel Xeon).", "vibrations by B3LYP-D4 in C-PCM water, in PySCF, 9 runs (15 to 17 atoms): 340 to 483 s each on 16 vCPUs (AMD EPYC, Intel Xeon).", "def2-TZVPD single points in PySCF, in four functionals in SMD water, and in ωB97M-V also in C-PCM and a vacuum, 12 runs (2 to 17 atoms): 11 to 661 s each on 4 vCPUs (AMD EPYC, Intel Xeon).", "search by a learned potential (OrbMol-v2) plus a model of solvation, 3 runs (2 to 9 atoms): 11 to 240 s each on 4 vCPUs (AMD EPYC).", "relaxation of the lowest candidates by B3LYP-D4 in C-PCM water, in PySCF, 3 runs (2 to 9 atoms): 12 to 136 s each on 4 vCPUs (AMD EPYC).", "vibrations by B3LYP-D4 in C-PCM water, in PySCF, 3 runs (2 to 9 atoms): 7 to 133 s each on 4 vCPUs (AMD EPYC).", "ωB97M-V/def2-QZVPPD single point in SMD water, in PySCF, 8 runs (15 to 17 atoms): 199 to 315 s each on 8 vCPUs (AMD EPYC, Intel Xeon).", "ωB97M-V/def2-QZVPPD single point in SMD water, in PySCF (2 atoms): 5 s on 4 vCPUs (Intel Xeon)."]}